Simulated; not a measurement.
{"material": "Y on diamond(111)", "family": "contacts to diamond", "design": {"semiconductor": "diamond", "face": "(111)", "contact": "Y", "termination": null}, "name": "Y on diamond(111)", "semiconductor": "diamond", "semiconductor_face": "(111)", "contact": "Y", "contact_structure": "hcp", "contact_space_group": "P6_3/mmc", "spin": "none, so any magnetic order is left out", "terminating_element": null, "segregated_element": null, "method": "Periodic cells of alternating semiconductor and contact, each with two interfaces and its own orientation of the contact, which takes the strain. The learned potential PET-MAD chose each cell's endings and arrangement. Our DFT code then relaxed all but the semiconductor's middle in r²SCAN (PAW, 480 eV). A barrier joins r²SCAN's Fermi level to the bulk's HSE06 band edges through the electrostatic potential in that middle, with spin–orbit coupling in the valence edge. It and the interface energy are means of the cell's two interfaces. The interface energy is against the bulk semiconductor and the strained contact, whose strain energy is the learned potential's, at the chemical potentials given, which are in the middle of any range that is left free, and against the pure element for any added atoms. That with no reservoir has each cell at the potentials that favour it least, of those that the two crystals allow. A relaxation has settled once its forces are under 0.12 eV/Å and the next step promises under 0.03 eV, or once they are under 0.35 eV/Å and two steps have gained under 0.03 eV.", "check_against_measurements": {"summary": "This method failed its comparison with measurements on such contacts. Against published hole barriers of 38 contacts on bare or terminated diamond, it was 0.62 eV off (root mean square), and 0.31 eV too high on average. The difference between two contacts or terminations was 0.66 eV off, which ties with the 0.67 eV of predicting none. Compounds and interface energies are unchecked. That comparison came before terminated faces were made to keep their order, and a rerun of most of those cases was no better. The calculated gap is 5.30 eV, against a measured 5.47 (as quoted by Baumann and Nemanich, Journal of Applied Physics 83, 2072, 1998). So these values are this method's, and aren't known to be a real contact's.", "properties": {}}, "notes": ["every interface is clean and at 0 K; the search lets the outer 3 to 4 Å of each crystal mix, which for a reactive metal can take up most or all of the contact, as that may be only 11 Å thick", "the search is short and can miss the lowest arrangement, and the barriers have no image lowering or band bending", "the k-mesh is shifted to leave out the zone's centre, so states at a band's very edge aren't sampled; a negative barrier means that the Fermi level lies in the band, and its size is rough", "VASP supplied the band edges' small steps from the k-mesh to the true extrema, and the spin–orbit shift"], "electron_barrier_eV": 3.96, "hole_barrier_eV": 1.34, "hse06_band_gap_eV": 5.3, "interface_energy_J_per_m2": 1.86, "interface_energy_with_no_reservoir_J_per_m2": 1.86, "values_are": "means over the cells", "cells_without_a_result": 0, "barrier_standard_error_eV": 0.1, "barrier_standard_error_is": "from the 0.14 eV by which such a contact's cells usually scatter", "chemical_potentials_against_the_elements_eV": {"C": 0.0, "Y": 0.0}, "cells": [{"contact_face": "(0001)", "contact_strains_percent": [2.5, 2.5], "area_angstrom2": 49.4, "formula": "C180Y24", "electron_barrier_eV": 3.96, "hole_barrier_eV": 1.34, "interface_energy_J_per_m2": 1.84, "k_mesh": [4, 4, 1], "largest_force_eV_per_angstrom": 0.223, "relaxation_settled": true, "thickest_mixed_layer_angstrom": 0.0, "contact_atoms": 24, "contact_atoms_over_3.6_angstrom_from_the_semiconductors": 16, "structure_from_the_learned_potential": {"lattice_angstrom": [[7.553, 0.0, 0.0], [-3.777, 6.541, 0.0], [-3.172, 3.264, 37.46]], "species": ["Y", "Y", "Y", "Y", "Y", "Y", "Y", "Y", "C", "C", "C", "C", "C", "C", "C", "C", "C", "C", "C", "C", "C", "C", "C", "C", "C", "C", "C", "C", "C", "C", "C", "C", "C", "C", "C", "C", "C", "C", "C", "C", "C", "C", "C", "C", "C", "C", "C", "C", "C", "C", "C", "C", "C", "C", "C", "C", "C", "C", "C", "C", "C", "C", "C", "C", "C", "C", "C", "C", "C", "C", "C", "C", "C", "C", "C", "C", "C", "C", "C", "C", "C", "C", "C", "C", "C", "C", "C", "C", "C", "C", "C", "C", "C", "C", "C", "C", "C", "C", "C", "C", "C", "C", "C", "C", "C", "C", "C", "C", "C", "C", "C", "C", "C", "C", "C", "C", "C", "C", "C", "C", "C", "C", "C", "C", "C", "C", "C", "C", "C", "C", "C", "C", "C", "C", "C", "C", "C", "C", "C", "C", "C", "C", "C", "C", "C", "C", "C", "C", "C", "C", "C", "C", "C", "C", "C", "C", "C", "C", "C", "C", "C", "C", "C", "C", "C", "C", "C", "C", "C", "C", "C", "C", "C", "C", "C", "C", "C", "C", "C", "C", "C", "C", "C", "C", "C", "C", "C", "C", "Y", "Y", "Y", "Y", "Y", "Y", "Y", "Y", "Y", "Y", "Y", "Y", "Y", "Y", "Y", "Y"], "cartesian_positions_angstrom": [[1.271, 1.469, -15.555], [-0.608, 4.727, -15.558], [3.156, 4.73, -15.556], [5.048, 1.461, -15.483], [3.273, 0.428, -12.555], [5.042, 3.5, -12.557], [6.808, 0.432, -12.551], [1.266, 3.628, -12.37], [3.773, 2.184, -10.596], [1.258, 6.538, -10.592], [-1.261, 2.182, -10.59], [1.255, 2.144, -10.56], [-0.032, 4.382, -10.563], [2.549, 4.379, -10.558], [-1.276, 6.533, -10.475], [-3.76, 6.534, -10.47], [-2.519, 4.385, -10.476], [2.523, 2.9, -10.09], [-0.01, 2.905, -10.093], [1.259, 5.097, -10.092], [3.781, 0.731, -10.067], [6.289, 0.729, -10.066], [5.033, 2.907, -10.067], [1.26, 0.721, -10.025], [-1.264, 5.093, -10.026], [3.782, 5.093, -10.026], [2.514, 2.907, -8.486], [1.259, 5.088, -8.489], [6.285, 0.729, -8.48], [0.002, 2.909, -8.486], [3.783, 0.73, -8.481], [5.036, 2.897, -8.479], [1.258, 0.728, -8.46], [3.769, 5.083, -8.46], [-1.255, 5.083, -8.458], [1.259, 3.638, -7.984], [2.517, 1.455, -7.97], [0.004, 5.812, -7.971], [5.034, 1.452, -7.965], [3.772, 3.628, -7.968], [-1.256, 3.629, -7.969], [-0.003, 1.454, -7.972], [2.513, 5.813, -7.969], [-2.52, 5.811, -7.955], [1.264, 3.634, -6.425], [2.525, 1.46, -6.419], [0.005, 5.814, -6.423], [5.042, 1.453, -6.416], [-0.002, 1.454, -6.423], [3.776, 3.63, -6.419], [-1.254, 3.635, -6.42], [-2.511, 5.813, -6.417], [2.52, 5.818, -6.422], [0.004, 4.36, -5.909], [5.035, 4.358, -5.911], [1.258, 2.179, -5.91], [3.782, 6.539, -5.906], [-1.253, 6.544, -5.91], [2.521, 4.366, -5.908], [6.297, 2.184, -5.905], [1.261, 6.54, -5.907], [3.785, 2.18, -5.903], [0.004, 4.36, -4.367], [-2.517, 4.359, -4.372], [7.554, -0.004, -4.364], [1.26, 2.177, -4.368], [-1.254, 6.542, -4.368], [-1.254, 2.178, -4.364], [5.041, -0.002, -4.365], [2.518, 4.356, -4.364], [3.778, 2.181, -4.361], [5.04, 2.908, -3.856], [3.778, 5.082, -3.857], [6.3, 0.724, -3.853], [0.005, 2.907, -3.853], [-1.258, 5.086, -3.858], [1.26, 0.723, -3.856], [2.515, 2.903, -3.851], [1.261, 5.084, -3.852], [3.781, 0.725, -3.853], [5.036, 2.907, -2.313], [3.777, 5.088, -2.313], [6.294, 0.727, -2.313], [0.0, 2.907, -2.313], [-1.259, 5.088, -2.313], [1.259, 0.727, -2.313], [2.518, 2.907, -2.313], [1.259, 5.088, -2.313], [3.777, 0.727, -2.313], [-1.259, 3.634, -1.799], [-2.518, 5.814, -1.799], [0.0, 1.454, -1.799], [1.259, 3.634, -1.799], [0.0, 5.814, -1.799], [2.518, 1.454, -1.799], [3.777, 3.634, -1.799], [2.518, 5.814, -1.799], [5.036, 1.454, -1.799], [-1.259, 3.634, -0.257], [-2.518, 5.814, -0.257], [0.0, 1.454, -0.257], [1.259, 3.634, -0.257], [0.0, 5.814, -0.257], [2.518, 1.454, -0.257], [3.777, 3.634, -0.257], [2.518, 5.814, -0.257], [5.036, 1.454, -0.257], [0.0, 4.361, 0.257], [-1.259, 6.541, 0.257], [1.259, 2.18, 0.257], [2.518, 4.361, 0.257], [1.259, 6.541, 0.257], [3.777, 2.18, 0.257], [5.036, 4.361, 0.257], [0.0, 0.0, 0.257], [-1.259, 2.18, 0.257], [0.0, 4.361, 1.799], [-1.259, 6.541, 1.799], [1.259, 2.18, 1.799], [2.518, 4.361, 1.799], [1.259, 6.541, 1.799], [3.777, 2.18, 1.799], [5.036, 4.361, 1.799], [0.0, 0.0, 1.799], [-1.259, 2.18, 1.799], [1.259, 5.088, 2.313], [3.777, 0.727, 2.313], [2.518, 2.907, 2.313], [3.777, 5.088, 2.313], [6.294, 0.727, 2.313], [5.036, 2.907, 2.313], [-1.259, 5.088, 2.313], [1.259, 0.727, 2.313], [0.0, 2.907, 2.313], [1.263, 5.09, 3.854], [3.772, 0.726, 3.851], [2.515, 2.906, 3.853], [3.773, 5.091, 3.856], [6.294, 0.725, 3.861], [5.03, 2.909, 3.855], [-1.265, 5.092, 3.856], [1.256, 0.729, 3.862], [-0.003, 2.911, 3.86], [0.001, 5.814, 4.362], [2.517, 5.812, 4.374], [2.516, 1.455, 4.373], [3.772, 3.636, 4.364], [5.031, 1.455, 4.369], [1.259, 3.635, 4.369], [-2.524, 5.815, 4.371], [-1.265, 3.634, 4.368], [-0.002, 1.458, 4.372], [-0.0, 5.816, 5.898], [2.509, 1.453, 5.92], [3.771, 3.63, 5.91], [-1.261, 3.627, 5.916], [2.519, 5.813, 5.918], [1.254, 3.628, 5.916], [5.035, 1.451, 5.919], [-2.523, 5.815, 5.915], [-0.003, 1.45, 5.927], [-0.004, 4.36, 6.4], [5.039, -0.002, 6.403], [2.513, -0.001, 6.4], [2.522, 4.353, 6.424], [5.024, 4.354, 6.421], [3.773, 2.188, 6.424], [1.252, 2.178, 6.427], [7.551, -0.001, 6.429], [-1.26, 2.177, 6.425], [-0.007, 4.362, 7.963], [1.248, 6.533, 7.965], [-1.259, 6.529, 7.964], [2.517, 4.353, 8.012], [3.771, 2.182, 8.014], [5.025, 4.346, 8.012], [1.261, 2.18, 8.028], [3.776, 6.525, 8.032], [6.287, 2.175, 8.026], [1.235, 5.09, 8.414], [-1.248, 5.087, 8.416], [3.771, 0.701, 8.416], [-0.004, 2.937, 8.496], [6.26, 0.701, 8.497], [1.288, 0.706, 8.501], [3.772, 5.084, 8.532], [2.505, 2.899, 8.531], [5.042, 2.891, 8.533], [-0.017, 1.446, 10.317], [-2.024, 4.654, 10.506], [1.988, 4.653, 10.511], [3.755, 1.577, 10.512], [3.758, 3.634, 13.434], [5.655, 0.37, 13.497], [-0.019, 3.628, 13.498], [1.864, 0.367, 13.5], [-1.905, 4.722, 16.28], [-0.018, 1.456, 16.304], [1.871, 4.725, 16.283], [3.762, 1.454, 16.28], [3.76, 3.637, 19.125], [5.647, 0.367, 19.127], [-0.018, 3.639, 19.128], [1.874, 0.366, 19.102]]}, "structure_relaxed_in_r2scan": {"lattice_angstrom": [[7.553, 0.0, 0.0], [-3.777, 6.541, 0.0], [-3.147, 3.259, 37.336]], "species": ["Y", "Y", "Y", "Y", "Y", "Y", "Y", "Y", "C", "C", "C", "C", "C", "C", "C", "C", "C", "C", "C", "C", "C", "C", "C", "C", "C", "C", "C", "C", "C", "C", "C", "C", "C", "C", "C", "C", "C", "C", "C", "C", "C", "C", "C", "C", "C", "C", "C", "C", "C", "C", "C", "C", "C", "C", "C", "C", "C", "C", "C", "C", "C", "C", "C", "C", "C", "C", "C", "C", "C", "C", "C", "C", "C", "C", "C", "C", "C", "C", "C", "C", "C", "C", "C", "C", "C", "C", "C", "C", "C", "C", "C", "C", "C", "C", "C", "C", "C", "C", "C", "C", "C", "C", "C", "C", "C", "C", "C", "C", "C", "C", "C", "C", "C", "C", "C", "C", "C", "C", "C", "C", "C", "C", "C", "C", "C", "C", "C", "C", "C", "C", "C", "C", "C", "C", "C", "C", "C", "C", "C", "C", "C", "C", "C", "C", "C", "C", "C", "C", "C", "C", "C", "C", "C", "C", "C", "C", "C", "C", "C", "C", "C", "C", "C", "C", "C", "C", "C", "C", "C", "C", "C", "C", "C", "C", "C", "C", "C", "C", "C", "C", "C", "C", "C", "C", "C", "C", "C", "C", "Y", "Y", "Y", "Y", "Y", "Y", "Y", "Y", "Y", "Y", "Y", "Y", "Y", "Y", "Y", "Y"], "cartesian_positions_angstrom": [[1.252, 1.48, -15.516], [-0.636, 4.736, -15.515], [3.127, 4.728, -15.515], [5.032, 1.464, -15.426], [3.285, 0.441, -12.508], [5.041, 3.481, -12.508], [6.783, 0.449, -12.508], [1.261, 3.637, -12.414], [3.775, 2.183, -10.562], [1.259, 6.542, -10.563], [-1.256, 2.183, -10.564], [1.258, 2.156, -10.528], [-0.025, 4.379, -10.528], [2.542, 4.378, -10.529], [-1.282, 6.53, -10.453], [-3.754, 6.531, -10.455], [-2.52, 4.386, -10.452], [2.523, 2.908, -10.084], [-0.006, 2.908, -10.082], [1.259, 5.097, -10.082], [3.78, 0.732, -10.06], [6.288, 0.732, -10.059], [5.036, 2.901, -10.059], [1.258, 0.726, -10.032], [-1.265, 5.09, -10.03], [3.779, 5.093, -10.031], [2.515, 2.91, -8.482], [1.258, 5.087, -8.479], [6.291, 0.732, -8.472], [0.001, 2.911, -8.48], [3.778, 0.729, -8.474], [5.035, 2.904, -8.474], [1.26, 0.732, -8.46], [3.772, 5.084, -8.459], [-1.256, 5.086, -8.46], [1.258, 3.635, -7.982], [2.516, 1.458, -7.972], [-0.001, 5.814, -7.971], [5.032, 1.454, -7.974], [3.774, 3.633, -7.972], [-1.258, 3.635, -7.971], [0.002, 1.458, -7.972], [2.517, 5.815, -7.971], [-2.52, 5.815, -7.962], [1.255, 3.635, -6.426], [2.518, 1.453, -6.422], [0.001, 5.814, -6.42], [5.032, 1.453, -6.416], [-0.002, 1.455, -6.421], [3.775, 3.632, -6.42], [-1.259, 3.63, -6.42], [-2.52, 5.815, -6.421], [2.515, 5.813, -6.419], [-0.001, 4.36, -5.906], [5.035, 4.362, -5.911], [1.259, 2.182, -5.911], [3.775, 6.542, -5.91], [-1.261, 6.541, -5.909], [2.514, 4.358, -5.91], [6.294, 2.18, -5.908], [1.257, 6.539, -5.909], [3.771, 2.181, -5.908], [-0.001, 4.361, -4.362], [-2.518, 4.362, -4.368], [7.554, -0.0, -4.366], [1.26, 2.179, -4.366], [-1.259, 6.54, -4.366], [-1.261, 2.18, -4.364], [5.036, 0.001, -4.366], [2.519, 4.362, -4.365], [3.779, 2.179, -4.365], [5.035, 2.909, -3.854], [3.777, 5.088, -3.854], [6.294, 0.726, -3.854], [-0.0, 2.906, -3.856], [-1.26, 5.088, -3.854], [1.259, 0.726, -3.855], [2.519, 2.907, -3.856], [1.259, 5.089, -3.856], [3.776, 0.726, -3.854], [5.036, 2.907, -2.313], [3.777, 5.088, -2.313], [6.294, 0.727, -2.313], [0.0, 2.907, -2.313], [-1.259, 5.088, -2.313], [1.259, 0.727, -2.313], [2.518, 2.907, -2.313], [1.259, 5.088, -2.313], [3.777, 0.727, -2.313], [-1.259, 3.634, -1.799], [-2.518, 5.814, -1.799], [0.0, 1.454, -1.799], [1.259, 3.634, -1.799], [0.0, 5.814, -1.799], [2.518, 1.454, -1.799], [3.777, 3.634, -1.799], [2.518, 5.814, -1.799], [5.036, 1.454, -1.799], [-1.259, 3.634, -0.257], [-2.518, 5.814, -0.257], [0.0, 1.454, -0.257], [1.259, 3.634, -0.257], [0.0, 5.814, -0.257], [2.518, 1.454, -0.257], [3.777, 3.634, -0.257], [2.518, 5.814, -0.257], [5.036, 1.454, -0.257], [0.0, 4.361, 0.257], [-1.259, 6.541, 0.257], [1.259, 2.18, 0.257], [2.518, 4.361, 0.257], [1.259, 6.541, 0.257], [3.777, 2.18, 0.257], [5.036, 4.361, 0.257], [0.0, 0.0, 0.257], [-1.259, 2.18, 0.257], [0.0, 4.361, 1.799], [-1.259, 6.541, 1.799], [1.259, 2.18, 1.799], [2.518, 4.361, 1.799], [1.259, 6.541, 1.799], [3.777, 2.18, 1.799], [5.036, 4.361, 1.799], [0.0, 0.0, 1.799], [-1.259, 2.18, 1.799], [1.259, 5.088, 2.313], [3.777, 0.727, 2.313], [2.518, 2.907, 2.313], [3.777, 5.088, 2.313], [6.294, 0.727, 2.313], [5.036, 2.907, 2.313], [-1.259, 5.088, 2.313], [1.259, 0.727, 2.313], [0.0, 2.907, 2.313], [1.258, 5.087, 3.857], [3.778, 0.724, 3.857], [2.517, 2.905, 3.856], [3.779, 5.087, 3.856], [6.296, 0.728, 3.857], [5.04, 2.906, 3.856], [-1.256, 5.086, 3.855], [1.259, 0.728, 3.857], [-0.0, 2.907, 3.857], [-0.0, 5.813, 4.367], [2.52, 5.813, 4.366], [2.518, 1.454, 4.367], [3.778, 3.632, 4.366], [5.036, 1.455, 4.366], [1.26, 3.632, 4.368], [-2.517, 5.814, 4.366], [-1.259, 3.633, 4.37], [0.001, 1.454, 4.369], [0.001, 5.814, 5.907], [2.516, 1.458, 5.917], [3.78, 3.634, 5.923], [-1.257, 3.632, 5.919], [2.523, 5.814, 5.918], [1.26, 3.63, 5.918], [5.039, 1.457, 5.916], [-2.517, 5.815, 5.917], [-0.001, 1.454, 5.925], [0.001, 4.356, 6.405], [5.041, 0.004, 6.4], [2.514, 0.006, 6.402], [2.522, 4.357, 6.419], [5.035, 4.359, 6.421], [3.778, 2.185, 6.419], [1.255, 2.178, 6.428], [7.556, 0.004, 6.425], [-1.256, 2.18, 6.428], [0.004, 4.364, 7.977], [1.259, 6.538, 7.973], [-1.254, 6.54, 7.973], [2.529, 4.357, 8.005], [3.779, 2.186, 8.004], [5.034, 4.36, 8.006], [1.265, 2.184, 8.03], [3.776, 6.536, 8.027], [6.289, 2.183, 8.031], [1.241, 5.1, 8.398], [-1.233, 5.101, 8.4], [3.78, 0.701, 8.396], [-0.0, 2.936, 8.476], [6.269, 0.712, 8.475], [1.284, 0.712, 8.474], [3.779, 5.091, 8.509], [2.518, 2.906, 8.507], [5.036, 2.908, 8.508], [-0.007, 1.452, 10.359], [-2.03, 4.65, 10.454], [2.025, 4.64, 10.453], [3.765, 1.608, 10.453], [3.775, 3.63, 13.374], [5.68, 0.366, 13.462], [0.002, 3.613, 13.464], [1.891, 0.357, 13.462], [-1.894, 4.71, 16.23], [-0.004, 1.451, 16.268], [1.889, 4.72, 16.214], [3.782, 1.458, 16.229], [3.77, 3.633, 19.072], [5.654, 0.353, 19.058], [0.001, 3.642, 19.057], [1.887, 0.36, 19.02]]}}, {"contact_face": "(0001)", "contact_strains_percent": [4.4, 4.4], "area_angstrom2": 38.4, "formula": "C140Y18", "electron_barrier_eV": 3.96, "hole_barrier_eV": 1.34, "interface_energy_J_per_m2": 1.88, "k_mesh": [6, 6, 1], "largest_force_eV_per_angstrom": 0.339, "relaxation_settled": true, "thickest_mixed_layer_angstrom": 0.0, "contact_atoms": 18, "contact_atoms_over_3.6_angstrom_from_the_semiconductors": 12, "structure_from_the_learned_potential": {"lattice_angstrom": [[-1.259, 6.541, 0.0], [-5.035, -4.361, 0.0], [-0.062, -0.141, 37.313]], "species": ["Y", "Y", "Y", "Y", "Y", "Y", "C", "C", "C", "C", "C", "C", "C", "C", "C", "C", "C", "C", "C", "C", "C", "C", "C", "C", "C", "C", "C", "C", "C", "C", "C", "C", "C", "C", "C", "C", "C", "C", "C", "C", "C", "C", "C", "C", "C", "C", "C", "C", "C", "C", "C", "C", "C", "C", "C", "C", "C", "C", "C", "C", "C", "C", "C", "C", "C", "C", "C", "C", "C", "C", "C", "C", "C", "C", "C", "C", "C", "C", "C", "C", "C", "C", "C", "C", "C", "C", "C", "C", "C", "C", "C", "C", "C", "C", "C", "C", "C", "C", "C", "C", "C", "C", "C", "C", "C", "C", "C", "C", "C", "C", "C", "C", "C", "C", "C", "C", "C", "C", "C", "C", "C", "C", "C", "C", "C", "C", "C", "C", "C", "C", "C", "C", "C", "C", "C", "C", "C", "C", "C", "C", "C", "C", "C", "C", "C", "C", "Y", "Y", "Y", "Y", "Y", "Y", "Y", "Y", "Y", "Y", "Y", "Y"], "cartesian_positions_angstrom": [[-2.787, 2.177, -15.493], [-4.053, -1.459, -15.498], [-1.541, 5.817, -15.497], [-3.451, 4.403, -12.496], [-4.35, 0.833, -12.494], [-0.658, 1.304, -12.467], [-2.516, -0.006, -10.608], [-3.798, -2.192, -10.565], [-3.768, 2.206, -10.548], [-6.279, 2.164, -10.554], [-5.045, -0.01, -10.488], [-1.274, 2.193, -10.487], [-2.498, 4.36, -10.469], [-2.525, -1.458, -10.066], [-1.26, 0.718, -10.068], [-3.768, 0.732, -10.06], [-5.034, 2.903, -10.06], [-5.042, -1.454, -10.049], [-1.254, 5.088, -10.034], [-2.514, 2.912, -10.031], [-2.527, -1.452, -8.473], [-1.26, 0.722, -8.472], [-3.765, 0.733, -8.472], [-5.029, -1.461, -8.461], [-5.037, 2.913, -8.47], [-1.254, 5.094, -8.455], [-2.52, 2.908, -8.452], [-5.037, -2.911, -7.963], [-1.262, -0.728, -7.965], [-3.776, -0.725, -7.965], [-2.514, 1.456, -7.958], [-5.03, 1.459, -7.97], [-1.254, 3.634, -7.959], [-3.778, 3.633, -7.964], [-5.038, -2.907, -6.417], [-2.516, 1.455, -6.413], [-3.78, 3.64, -6.418], [-1.26, -0.724, -6.415], [-3.774, -0.725, -6.418], [-1.258, 3.636, -6.416], [-5.031, 1.454, -6.425], [-1.259, 2.183, -5.905], [-3.78, -2.178, -5.905], [-3.777, 2.184, -5.911], [-5.032, 0.002, -5.907], [-5.031, -4.36, -5.909], [-2.518, 4.362, -5.903], [-2.519, 0.003, -5.905], [-1.259, 2.179, -4.365], [-3.776, 2.183, -4.372], [-3.779, -2.179, -4.363], [-5.035, 0.003, -4.367], [-2.518, 0.004, -4.366], [-1.257, 6.542, -4.367], [-2.521, 4.362, -4.361], [-5.038, -1.45, -3.852], [-1.259, 5.089, -3.853], [-3.778, 0.732, -3.854], [-5.032, 2.907, -3.854], [-1.257, 0.726, -3.85], [-2.519, 2.906, -3.854], [-2.521, -1.449, -3.852], [-5.036, -1.454, -2.313], [-1.259, 5.088, -2.313], [-3.777, 0.727, -2.313], [-5.036, 2.907, -2.313], [-1.259, 0.727, -2.313], [-2.518, 2.907, -2.313], [-2.518, -1.454, -2.313], [-3.777, -0.727, -1.799], [-5.036, 1.454, -1.799], [-2.518, 1.454, -1.799], [-3.777, 3.634, -1.799], [-5.036, -2.907, -1.799], [-1.259, 3.634, -1.799], [-1.259, -0.727, -1.799], [-3.777, -0.727, -0.257], [-5.036, 1.454, -0.257], [-2.518, 1.454, -0.257], [-3.777, 3.634, -0.257], [-5.036, -2.907, -0.257], [-1.259, 3.634, -0.257], [-1.259, -0.727, -0.257], [-2.518, 0.0, 0.257], [-3.777, 2.18, 0.257], [-1.259, 2.18, 0.257], [-2.518, 4.361, 0.257], [-3.777, -2.18, 0.257], [-5.036, 0.0, 0.257], [-1.259, 6.541, 0.257], [-2.518, 0.0, 1.799], [-3.777, 2.18, 1.799], [-1.259, 2.18, 1.799], [-2.518, 4.361, 1.799], [-3.777, -2.18, 1.799], [-5.036, 0.0, 1.799], [-1.259, 6.541, 1.799], [-1.259, 0.727, 2.313], [-2.518, 2.907, 2.313], [-5.036, -1.454, 2.313], [-1.259, 5.088, 2.313], [-2.518, -1.454, 2.313], [-3.777, 0.727, 2.313], [-5.036, 2.907, 2.313], [-1.264, 0.729, 3.851], [-2.522, 2.9, 3.854], [-5.037, -1.456, 3.85], [-1.259, 5.085, 3.853], [-2.524, -1.45, 3.853], [-3.784, 0.728, 3.852], [-5.038, 2.907, 3.852], [-3.779, 3.634, 4.365], [-1.258, -0.724, 4.363], [-5.038, -2.907, 4.366], [-5.04, 1.456, 4.372], [-3.781, -0.725, 4.367], [-2.526, 1.447, 4.368], [-1.261, 3.629, 4.361], [-1.268, -0.728, 5.909], [-3.778, 3.627, 5.911], [-5.039, -2.905, 5.913], [-5.041, 1.457, 5.92], [-1.257, 3.634, 5.905], [-3.782, -0.733, 5.912], [-2.528, 1.447, 5.913], [-2.525, 4.361, 6.398], [-1.27, 2.172, 6.409], [-5.03, 0.001, 6.418], [-2.525, -0.003, 6.417], [-5.047, -4.352, 6.422], [-3.772, -2.19, 6.425], [-3.784, 2.176, 6.431], [-2.52, 4.362, 7.974], [-5.034, -0.011, 7.992], [-1.263, 2.182, 7.997], [-2.516, -0.001, 8.006], [-5.042, -4.364, 8.018], [-3.765, -2.179, 8.014], [-3.788, 2.178, 8.026], [-2.513, 2.927, 8.435], [-1.254, 5.061, 8.421], [-5.051, -1.458, 8.452], [-2.492, -1.443, 8.503], [-3.782, 0.699, 8.508], [-1.272, 0.736, 8.524], [-5.044, 2.906, 8.56], [-2.94, 1.915, 10.408], [-3.954, -1.677, 10.456], [-1.684, 5.877, 10.465], [-3.273, 4.206, 13.463], [-0.764, 1.297, 13.464], [-4.545, 0.585, 13.466], [-1.6, 5.664, 16.241], [-2.862, 2.033, 16.242], [-4.12, -1.601, 16.236], [-3.282, 4.219, 19.045], [-4.541, 0.584, 19.048], [-0.766, 1.311, 19.043]]}, "structure_relaxed_in_r2scan": {"lattice_angstrom": [[-1.259, 6.541, 0.0], [-5.035, -4.361, 0.0], [-0.029, -0.144, 37.186]], "species": ["Y", "Y", "Y", "Y", "Y", "Y", "C", "C", "C", "C", "C", "C", "C", "C", "C", "C", "C", "C", "C", "C", "C", "C", "C", "C", "C", "C", "C", "C", "C", "C", "C", "C", "C", "C", "C", "C", "C", "C", "C", "C", "C", "C", "C", "C", "C", "C", "C", "C", "C", "C", "C", "C", "C", "C", "C", "C", "C", "C", "C", "C", "C", "C", "C", "C", "C", "C", "C", "C", "C", "C", "C", "C", "C", "C", "C", "C", "C", "C", "C", "C", "C", "C", "C", "C", "C", "C", "C", "C", "C", "C", "C", "C", "C", "C", "C", "C", "C", "C", "C", "C", "C", "C", "C", "C", "C", "C", "C", "C", "C", "C", "C", "C", "C", "C", "C", "C", "C", "C", "C", "C", "C", "C", "C", "C", "C", "C", "C", "C", "C", "C", "C", "C", "C", "C", "C", "C", "C", "C", "C", "C", "C", "C", "C", "C", "C", "C", "Y", "Y", "Y", "Y", "Y", "Y", "Y", "Y", "Y", "Y", "Y", "Y"], "cartesian_positions_angstrom": [[-2.814, 2.178, -15.472], [-4.071, -1.429, -15.474], [-1.573, 5.835, -15.476], [-3.486, 4.453, -12.483], [-4.38, 0.852, -12.481], [-0.697, 1.312, -12.471], [-2.518, -0.002, -10.574], [-3.794, -2.186, -10.541], [-3.77, 2.199, -10.529], [-6.285, 2.164, -10.534], [-5.047, -0.017, -10.472], [-1.277, 2.201, -10.466], [-2.496, 4.361, -10.455], [-2.522, -1.449, -10.062], [-1.266, 0.723, -10.069], [-3.771, 0.723, -10.058], [-5.036, 2.905, -10.066], [-5.04, -1.456, -10.058], [-1.255, 5.086, -10.048], [-2.522, 2.912, -10.042], [-2.524, -1.454, -8.47], [-1.256, 0.72, -8.48], [-3.775, 0.733, -8.467], [-5.04, -1.458, -8.467], [-5.037, 2.911, -8.473], [-1.253, 5.09, -8.465], [-2.524, 2.912, -8.462], [-5.036, -2.91, -7.976], [-1.255, -0.731, -7.971], [-3.784, -0.73, -7.971], [-2.512, 1.459, -7.972], [-5.038, 1.462, -7.972], [-1.261, 3.635, -7.972], [-3.782, 3.632, -7.967], [-5.041, -2.908, -6.425], [-2.514, 1.452, -6.418], [-3.777, 3.637, -6.417], [-1.264, -0.724, -6.418], [-3.78, -0.723, -6.414], [-1.258, 3.636, -6.427], [-5.031, 1.455, -6.422], [-1.258, 2.186, -5.909], [-3.781, -2.181, -5.915], [-3.774, 2.18, -5.911], [-5.04, 0.003, -5.906], [-5.035, -4.362, -5.914], [-2.515, 4.362, -5.911], [-2.521, 0.001, -5.912], [-1.259, 2.181, -4.366], [-3.774, 2.183, -4.366], [-3.776, -2.182, -4.37], [-5.036, 0.002, -4.362], [-2.521, -0.003, -4.372], [-1.262, 6.544, -4.368], [-2.519, 4.363, -4.368], [-5.032, -1.454, -3.856], [-1.261, 5.091, -3.854], [-3.774, 0.727, -3.855], [-5.036, 2.906, -3.855], [-1.265, 0.726, -3.856], [-2.515, 2.91, -3.853], [-2.52, -1.453, -3.854], [-5.036, -1.454, -2.313], [-1.259, 5.088, -2.313], [-3.777, 0.727, -2.313], [-5.036, 2.907, -2.313], [-1.259, 0.727, -2.313], [-2.518, 2.907, -2.313], [-2.518, -1.454, -2.313], [-3.777, -0.727, -1.799], [-5.036, 1.454, -1.799], [-2.518, 1.454, -1.799], [-3.777, 3.634, -1.799], [-5.036, -2.907, -1.799], [-1.259, 3.634, -1.799], [-1.259, -0.727, -1.799], [-3.777, -0.727, -0.257], [-5.036, 1.454, -0.257], [-2.518, 1.454, -0.257], [-3.777, 3.634, -0.257], [-5.036, -2.907, -0.257], [-1.259, 3.634, -0.257], [-1.259, -0.727, -0.257], [-2.518, 0.0, 0.257], [-3.777, 2.18, 0.257], [-1.259, 2.18, 0.257], [-2.518, 4.361, 0.257], [-3.777, -2.18, 0.257], [-5.036, 0.0, 0.257], [-1.259, 6.541, 0.257], [-2.518, 0.0, 1.799], [-3.777, 2.18, 1.799], [-1.259, 2.18, 1.799], [-2.518, 4.361, 1.799], [-3.777, -2.18, 1.799], [-5.036, 0.0, 1.799], [-1.259, 6.541, 1.799], [-1.259, 0.727, 2.313], [-2.518, 2.907, 2.313], [-5.036, -1.454, 2.313], [-1.259, 5.088, 2.313], [-2.518, -1.454, 2.313], [-3.777, 0.727, 2.313], [-5.036, 2.907, 2.313], [-1.262, 0.725, 3.858], [-2.52, 2.906, 3.856], [-5.04, -1.452, 3.857], [-1.258, 5.084, 3.858], [-2.521, -1.443, 3.855], [-3.78, 0.728, 3.855], [-5.035, 2.911, 3.851], [-3.779, 3.64, 4.358], [-1.258, -0.727, 4.365], [-5.034, -2.909, 4.362], [-5.038, 1.461, 4.364], [-3.78, -0.725, 4.367], [-2.522, 1.451, 4.367], [-1.263, 3.631, 4.373], [-1.27, -0.722, 5.914], [-3.779, 3.638, 5.916], [-5.047, -2.907, 5.918], [-5.04, 1.462, 5.918], [-1.26, 3.64, 5.919], [-3.78, -0.719, 5.916], [-2.518, 1.449, 5.918], [-2.522, 4.368, 6.411], [-1.268, 2.184, 6.41], [-5.036, 0.007, 6.406], [-2.524, 0.001, 6.418], [-5.049, -4.359, 6.424], [-3.78, -2.174, 6.417], [-3.776, 2.177, 6.421], [-2.522, 4.366, 8.001], [-5.042, -0.0, 7.986], [-1.269, 2.19, 7.996], [-2.524, 0.005, 8.012], [-5.04, -4.353, 8.012], [-3.783, -2.183, 8.009], [-3.789, 2.187, 8.01], [-2.516, 2.93, 8.416], [-1.253, 5.07, 8.405], [-5.063, -1.447, 8.413], [-2.507, -1.444, 8.48], [-3.794, 0.71, 8.475], [-1.279, 0.748, 8.486], [-5.042, 2.909, 8.519], [-3.057, 1.994, 10.419], [-4.012, -1.595, 10.434], [-1.726, 5.955, 10.422], [-3.357, 4.25, 13.426], [-0.837, 1.351, 13.426], [-4.625, 0.662, 13.422], [-1.647, 5.711, 16.198], [-2.911, 2.066, 16.195], [-4.172, -1.557, 16.181], [-3.297, 4.239, 18.956], [-4.552, 0.611, 18.951], [-0.783, 1.336, 18.947]]}}], "run_times": ["structure search with the learned potential PET-MAD, 2 runs (158 to 204 atoms): 939 to 1,158 s each on 16 vCPUs (AMD EPYC).", "r²SCAN relaxation in our DFT code, 2 runs (158 to 204 atoms): 173 to 505 s each on 16 vCPUs (AMD EPYC).", "r²SCAN single point in our DFT code (204 atoms): 330 s on 16 vCPUs (AMD EPYC).", "r²SCAN single point in our DFT code (158 atoms): 127 s on 16 vCPUs (AMD EPYC)."]}